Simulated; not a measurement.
{"formula": "KTlPtF6", "space_group": "P-31c", "property": "relaxed structure and formation energy", "method": {"name": "r²SCAN", "program": "dft", "known_error": "On oxides and halides in our tests, it missed measured formation enthalpies by 0.07 eV per atom and volumes by 1% on average. Its competing phases and elements may have used any of our builds. Put on one zero, their energies agreed within 0.13 meV per atom in nine of ten, but about one magnetic run in fifty ended in another state."}, "notes": ["A learned potential took the relaxation's first steps, and DFT finished it. No distortion of lower symmetry was looked for, except any that an order of spins or orbitals brings, so the crystal may be unstable against one.", "The values with spin–orbit coupling rest on a further run, with no atom moved. All the others leave it out.", "The hull is built from a list of measured and predicted phases of these elements, in the same method. Most of those were relaxed by a learned potential and then loosely by DFT, which in a few left the potential's cell as it was.", "In our tests the cohesive energies of 22 transition metals missed by 0.4 eV per atom on average, and a compound carries its elements' errors in proportion.", "Without spin–orbit coupling, which lowers free atoms of Tl, Pb, Bi and Po, the cohesive energy is too high.", "The formation energy is relative to bcc K, hcp Tl, fcc Pt and F₂ molecules.", "Our list of phases has no other structure of this formula, so none was compared.", "In our tests on compounds of Rh, Ir, Pd, Pt or Au with oxygen or a halogen, the gap in r²SCAN was typically 30 to 50% narrower than HSE06's, which may itself be too wide."], "structure": {"cell": {"a": 6.461, "c": 9.133}, "sites": [["K", "2c", "1/3", "2/3", 0.25], ["Tl", "2b", 0, 0, 0], ["Pt", "2d", "2/3", "1/3", 0.25], ["F", "12i", 0.0821, 0.4157, 0.6318]], "relaxed_in": "r²SCAN", "before_relaxation": {"source": "a calculated one from the Alexandria database", "space_group": "P-31c", "cell": {"a": 6.542, "c": 9.281}, "sites": [["K", "2c", "1/3", "2/3", 0.25], ["Tl", "2b", 0, 0, 0], ["Pt", "2d", "2/3", "1/3", 0.25], ["F", "12i", 0.0809, 0.4143, 0.6322]]}}, "values": {"formation_energy_eV_per_atom": -2.078, "energy_above_hull_meV_per_atom": 43, "cohesive_energy_eV_per_atom": 3.62, "band_gap_eV": 2.82, "gap_is_direct": false, "least_direct_gap_eV": 2.96, "density_g_per_cm3": 5.56, "volume_Å3_per_atom": 18.34, "magnetic_order": "none", "formation_energy_with_spin_orbit_eV_per_atom": -2.071, "band_gap_with_spin_orbit_eV": 2.73, "least_direct_gap_with_spin_orbit_eV": 2.77, "dimensions_of_bonding": 3, "is_polar": false, "nearest_neighbours_Å": {"Pt–F": 1.95, "K–F": 2.69, "Tl–F": 2.74}, "neighbours": {"K": "6 F at 2.69 Å", "Tl": "6 F at 2.74 Å [TlF₆ octahedron, angles 78 to 102°]", "Pt": "6 F at 1.95 Å [PtF₆ octahedron]", "F": "1 Pt at 1.95 Å, 1 K at 2.69 Å and 1 Tl at 2.74 Å"}, "shortest_distances_of_other_pairs_Å": {"K–Pt": 3.73}, "lowest_mixture_of_other_formulas": [{"formula": "K2PtF6", "space_group": "P-3m1", "share_of_atoms": 0.5, "formation_energy_eV_per_atom": -2.384, "structure_is_from": "the Materials Project"}, {"formula": "Tl2PtF6", "space_group": "P-3m1", "share_of_atoms": 0.5, "formation_energy_eV_per_atom": -1.858, "structure_is_from": "OQMD"}], "energy_above_that_mixture_meV_per_atom": 43}, "notes_on_the_results": {"notes": ["Through its 6 F, Tl shares corners with 6 Pt. Through its 6 F, Pt shares corners with 6 Tl. That count leaves out K.", "No moments survive from a start with parallel spins.", "The band gap is indirect, from a point near k = (0.67, −0.33, 0.32) to M. The least direct gap lies at M. Here k is in the reciprocal axes of the conventional cell."]}, "run_times": {"relaxation_and_ground_state": ["The learned potential PET-MAD, first guess at the structure, which DFT may not use (18 atoms): 8 s on 4 vCPUs (AMD EPYC).", "r²SCAN single point, 2 runs (18 atoms): 13 s (3×3×3 k-mesh) and 22 s (24 k-points, spin-polarised) on 4 vCPUs (Intel Xeon).", "r²SCAN relaxation (18 atoms, 24 k-points, 8 steps): 27 s on 4 vCPUs (Intel Xeon).", "r²SCAN relaxation (18 atoms, 144 k-points, 2 steps): 9 s on 16 vCPUs (Intel Xeon).", "r²SCAN single point with band energies, 2 runs (18 atoms, 24 k-points): 11 s (bands at 51 k-points) and 11 s (bands at 43 k-points) on 16 vCPUs (Intel Xeon).", "r²SCAN single point with band energies (18 atoms, 24 k-points, bands at 12 k-points): 27 s on 4 vCPUs (Intel Xeon).", "r²SCAN+SOC single point with band energies (18 atoms, 3×3×3 k-mesh, bands at 11 k-points): 17 s on 16 vCPUs (Intel Xeon).", "Together these used 19 vCPU-minutes."]}}